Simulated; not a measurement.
{"formula": "RbAgPuSeS2", "space_group": "P2_1/m", "property": "plasma frequency and Fermi velocity", "method": {"name": "r²SCAN+rVV10", "program": "The DFT code and BoltzTraP2 26.3.1", "known_error": "In our tests on 28 metals, its plasma frequencies missed the measured ones by 13% in the median and were mostly too high, most of all in the magnets Fe and FeSn, at 1.7 and 2.6 times the measured."}, "notes": ["BoltzTraP2 interpolated the bands from 475 irreducible k-points. The sums over the Fermi surface are at 300 K, without spin–orbit coupling. The plasma frequency is Drude's, unscreened. All electrons are taken to have one mean free path λ, which isn't calculated. Correlations that make electrons heavier are left out.", "In reality an actinide's 5f bands are much changed by spin–orbit coupling and by correlation, which are left out, so these figures are only a rough guide wherever those bands reach the Fermi level.", "These are the figures of the magnetic order that is given, and can change much with that order.", "The remaining notes are on the crystal's structure and ground state.", "A partly filled 5f shell has several states in r²SCAN, and a calculation can end in one that is up to 0.1 eV per atom above the lowest, with another gap and another ranking of the magnetic orders.", "r²SCAN puts the filled 5f levels of plutonium too high and the empty ones too low, which can close a gap, and then makes its magnetic order unreliable.", "r²SCAN+rVV10 can give a metal moments that are too large, or that the real one lacks, and can choose the wrong order."], "caution": "Some of these results are doubtful; see the notes after them.", "values": {"plasma_frequency_eV": 0.51, "rms_fermi_velocity_1e5_m_per_s": 0.95, "resistivity_times_mean_free_path_1e-16_ohm_m2": 220, "lowest_plasma_frequency_eV": 0.08, "highest_plasma_frequency_eV": 0.8, "resistivity_times_mean_free_path_along_best_axis_1e-16_ohm_m2": 110, "resistivity_times_mean_free_path_along_worst_axis_1e-16_ohm_m2": null, "spin_polarisation_of_current_percent": 28}, "structure": {"cell": {"a": 8.591, "b": 4.132, "c": 9.699, "beta": 107.7}, "sites": [["Rb", "2e", 0.2126, 0.25, 0.2458], ["Ag", "2e", 0.0763, 0.25, 0.5972], ["Pu", "2e", 0.6773, 0.25, 0.1506], ["Se", "2e", 0.7478, 0.25, 0.4518], ["S", "2e", 0.1252, 0.25, 0.8678], ["S", "2e", 0.5371, 0.25, 0.859]], "relaxed_in": "r²SCAN+rVV10", "starting_structure": "a calculated one from the Open Quantum Materials Database"}, "ground_state": {"method": "r²SCAN+rVV10", "program": "dft", "energy_above_hull_meV_per_atom": 18, "magnetic_order": "ferromagnetic", "kind_of_order_is_decided_in_this_method": false}, "notes_on_the_results": {"notes": ["The plasma frequency is 0.80 eV along b, 0.38 along [101] and 0.08 at 6° from [10−1], with a root mean square of 0.51.", "The resistivity times λ is 110 × 10⁻¹⁶ Ω m² along b, 234 along [101] and 4300 at 6° from [10−1], with a harmonic mean of 220. A product of over 999 isn't given as a value, since it is only rough, and the k-mesh's noise can make it far too low.", "The mean plasma frequency is 0.41 eV for the majority spin and 0.31 eV for the minority spin, which add in squares. In these sums the two spins have 0.24 and 0.06 states per eV and atom, with root-mean-square velocities of 0.85 and 1.25 × 10⁵ m/s. With one relaxation time, the current's spin polarisation is 28%, in favour of the majority spin.", "A plasma frequency under 0.2 eV may be mostly the k-mesh's noise.", "The remaining notes are on the crystal's structure and ground state.", "The ground state's moments on plutonium are the spins alone, without the orbital moments that spin–orbit coupling brings. The real moments on plutonium, and their order, may be quite different, or they may vanish.", "The magnetic order is undecided, since the lowest states are too close to rank with confidence.", "Spin–orbit coupling takes the ground state's density of states at the Fermi level from 0.33 to 0.20 per eV per atom."]}, "run_times": {"this_property": ["r²SCAN+rVV10 single point with band energies, 5 runs (12 atoms, 280 k-points, spin-polarised): from 2.8 min (bands at 320 k-points) to 6.1 min (bands at 475 k-points) on 16 vCPUs (Intel Xeon), summing to 20 min.", "BoltzTraP2, band interpolation and Boltzmann transport, 3 runs (12 atoms, 7 bands): from 2 s (72 irreducible k-points) to 3 s (475 irreducible k-points) on 4 vCPUs (AMD EPYC), summing to 7 s.", "Together these used 5.2 vCPU-hours."]}}